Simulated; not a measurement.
{"formula": "GaAl3N4", "space_group": "Pmn2_1", "property": "point defect", "of": {"defect": "Ho on Ga's site"}, "method": {"name": "HSE06 supercell at one k-point, with the atoms held where r²SCAN left them after a search in PBEsol, and corrected for its size, with the 4f electrons of Ho held in the core, as many as Ho³⁺ has", "program": "VASP 6.6.1, with our DFT code for the band gap and the permittivities, and pydefect 0.10.1 for the correction", "known_error": "This sort of defect wasn't checked systematically, but donors' levels deeper than 0.1 eV were 0.3 eV from measured ones on average, and anion vacancies' 0.5 eV; any level at which the 4f shell of Ho gains or loses an electron is missing, and so is any charge that needs one; it binds localised holes less deeply than our study in r²SCAN, by up to 2 eV in the widest gaps."}, "notes": ["Charges from +2 to −2 were calculated, in a supercell of 64 atoms whose images lie 9.7 Å apart. There, at one mean-value k-point, away from Γ, VASP relaxed twelve defect structures with PBEsol, and then, with r²SCAN, the best at each charge that the defect held. A relaxation stops, often at its first step in the second functional, once it is predicted to gain under 4 meV more in the first or 8 meV in the second, and that gain is counted. One that runs out of steps may have up to 50 meV left. The size correction (after Kumagai and Oba) uses a static permittivity of 8.1 to 9.4 by axis.", "An electron that might trap itself beside it wasn't sought.", "The remaining notes are on the crystal's structure and ground state.", "The gap in r²SCAN is typically 20 to 30% too narrow, by our tests."], "caution": "Some of these results are doubtful; see the notes after them.", "structure": {"cell": {"a": 6.248, "b": 5.41, "c": 5.039}, "sites": [["Ga", "2a", 0, 0.1661, 0], ["Al", "2a", 0, 0.8314, 0.4996], ["Al", "4b", 0.2499, 0.3339, 0.4995], ["N", "2a", 0, 0.1651, 0.3899], ["N", "2a", 0, 0.8248, 0.876], ["N", "4b", 0.2444, 0.6631, 0.3758]], "relaxed_in": "r²SCAN", "starting_structure": "a calculated one from the Alexandria database"}, "values": {"stable_charges": null, "transition_levels": null}, "ground_state": {"method": "r²SCAN", "program": "our DFT code", "energy_above_hull_meV_per_atom": 2, "magnetic_order": "none"}, "notes_on_the_results": {"notes": ["VASP then ran HSE06 on three of the defect's structures and on the perfect cell, with the atoms held. Those are the states that were stable in r²SCAN or might become so, and the hybrid hasn't tested any other charge. The valence-band top is the perfect cell's highest level, moved by r²SCAN's step from its k-point to the true top, and the gap of 5.0 eV is HSE06's by our DFT code.", "Its levels in HSE06 aren't settled, since the study in r²SCAN, with self-interaction taken out, traps a hole on it, and the hybrid binds it less than that study does, and by under 0.6 eV if at all, on a structure from that study.", "Counting from the valence-band top, the study from r²SCAN's energies, in the same gap, has (+1/0) at 0.32 eV. That study's energy at a charge of +1 isn't plain r²SCAN's, whose self-interaction tends to spread a carrier. The trapped hole's energy is taken from its orbital, as calculated in the same structure without that carrier.", "These further numbers aren't settled. By HSE06's own states, at +1 and 0, (+1/0) lies 0.05 eV above the valence-band top."]}, "run_times": {"this_property": ["Our DFT code, r²SCAN single point (16 atoms, 54 k-points): 5 s on 4 vCPUs (AMD EPYC).", "Our DFT code, HSE06 single point (16 atoms, 36 k-points): 19 s on 16 vCPUs (AMD EPYC).", "Our DFT code, r²SCAN single point with band energies (16 atoms, 108 k-points, bands at 4 k-points): 7 s on 4 vCPUs (AMD EPYC).", "Our DFT code, r²SCAN DFPT Γ-point phonons, permittivity and Born charges with their ground state (16 atoms, 54 k-points, further k-points of its own for the field's response): 25 s on 16 vCPUs (AMD EPYC).", "pydefect, finite-size charge corrections, 21 runs: 2 to 4 s each on 4 vCPUs (AMD EPYC), summing to 53 s.", "Its runs, timed or not, include those on the perfect crystal, and the semilocal search for the defect's structures."]}}